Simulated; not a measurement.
{"formula": "CsMgPO4", "space_group": "P2_1/c", "property": "infrared spectrum", "method": {"name": "r²SCAN, from the harmonic vibrations at Γ and the Born charges", "program": "dft", "known_error": "In our tests of r²SCAN on 200 measured infrared and Raman lines of 41 crystals, half of the frequencies were within 1.6% and nine in ten within 7%, soft ones worst, but no intensity was compared with a measurement."}, "notes": ["By symmetry, the optical modes are 21Ag + 21Bg, seen in Raman spectra alone; and 20Au + 19Bu, seen in infrared spectra alone.", "Only a few kinds of bond are examined in naming a mode's motion, so it may also stretch others.", "The lines are at their harmonic, transverse frequencies. Stability away from Γ wasn't calculated. Intensities are areas, averaged over directions and for a mole of the formula as it's written. A relative one has the largest as 100, and is null where symmetry forbids the line. Brackets give the direction of the field that is absorbed. Only the main shares of the kinetic energy are given.", "The remaining notes are on the crystal's structure and ground state.", "The gap in r²SCAN is typically 20 to 30% too narrow, by our tests."], "caution": "Some of these results are doubtful; see the notes after them.", "values": {"infrared_active_lines": 39, "strongest_line_cm-1": 1032, "its_intensity_km_per_mol": 841, "total_intensity_km_per_mol": 3791, "highest_polar_longitudinal_frequency_cm-1": 1175, "lines": [{"frequency_cm-1": 32, "symmetry": "Bg", "relative_intensity": null, "raman_active": true, "kinetic_energy": "O 69%, Cs 23%", "motion": "turns PO₄ groups"}, {"frequency_cm-1": 32, "symmetry": "Ag", "relative_intensity": null, "raman_active": true, "kinetic_energy": "Cs 46%, O 38%"}, {"frequency_cm-1": 44, "symmetry": "Au (∥ b)", "relative_intensity": 1, "raman_active": false, "kinetic_energy": "O 57%, Cs 19%"}, {"frequency_cm-1": 49, "symmetry": "Au (∥ b)", "relative_intensity": 0, "raman_active": false, "kinetic_energy": "Cs 98%"}, {"frequency_cm-1": 49, "symmetry": "Ag", "relative_intensity": null, "raman_active": true, "kinetic_energy": "Cs 88%"}, {"frequency_cm-1": 50, "symmetry": "Au (∥ b)", "relative_intensity": 0, "raman_active": false, "kinetic_energy": "Cs 99%"}, {"frequency_cm-1": 51, "symmetry": "Bg", "relative_intensity": null, "raman_active": true, "kinetic_energy": "Cs 89%"}, {"frequency_cm-1": 52, "symmetry": "Ag", "relative_intensity": null, "raman_active": true, "kinetic_energy": "Cs 97%"}, {"frequency_cm-1": 59, "symmetry": "Bu (⊥ b)", "relative_intensity": 0, "raman_active": false, "kinetic_energy": "Cs 76%, O 15%"}, {"frequency_cm-1": 61, "symmetry": "Bg", "relative_intensity": null, "raman_active": true, "kinetic_energy": "Cs 94%"}, {"frequency_cm-1": 62, "symmetry": "Bu (⊥ b)", "relative_intensity": 3, "raman_active": false, "kinetic_energy": "O 59%, Cs 32%"}, {"frequency_cm-1": 64, "symmetry": "Bg", "relative_intensity": null, "raman_active": true, "kinetic_energy": "Cs 76%, O 21%"}, {"frequency_cm-1": 66, "symmetry": "Ag", "relative_intensity": null, "raman_active": true, "kinetic_energy": "Cs 56%, O 31%"}, {"frequency_cm-1": 73, "symmetry": "Bu (⊥ b)", "relative_intensity": 5, "raman_active": false, "kinetic_energy": "Cs 46%, O 33%"}, {"frequency_cm-1": 85, "symmetry": "Bu (⊥ b)", "relative_intensity": 0, "raman_active": false, "kinetic_energy": "O 64%, Cs 24%"}, {"frequency_cm-1": 89, "symmetry": "Au (∥ b)", "relative_intensity": 2, "raman_active": false, "kinetic_energy": "O 46%, Cs 27%, P 17%", "motion": "shifts PO₄ groups"}, {"frequency_cm-1": 95, "symmetry": "Ag", "relative_intensity": null, "raman_active": true, "kinetic_energy": "O 52%, Mg 24%, P 19%", "motion": "shifts PO₄ groups"}, {"frequency_cm-1": 101, "symmetry": "Bg", "relative_intensity": null, "raman_active": true, "kinetic_energy": "O 67%"}, {"frequency_cm-1": 104, "symmetry": "Ag", "relative_intensity": null, "raman_active": true, "kinetic_energy": "O 87%", "motion": "turns PO₄ groups"}, {"frequency_cm-1": 111, "symmetry": "Au (∥ b)", "relative_intensity": 0, "raman_active": false, "kinetic_energy": "O 91%", "motion": "turns PO₄ groups"}, {"frequency_cm-1": 118, "symmetry": "Bu (⊥ b)", "relative_intensity": 0, "raman_active": false, "kinetic_energy": "O 68%, P 18%", "motion": "shifts PO₄ groups"}, {"frequency_cm-1": 121, "symmetry": "Ag", "relative_intensity": null, "raman_active": true, "kinetic_energy": "O 84%", "motion": "turns PO₄ groups"}, {"frequency_cm-1": 125, "symmetry": "Bg", "relative_intensity": null, "raman_active": true, "kinetic_energy": "O 86%", "motion": "turns PO₄ groups"}, {"frequency_cm-1": 138, "symmetry": "Ag", "relative_intensity": null, "raman_active": true, "kinetic_energy": "O 71%, P 17%"}, {"frequency_cm-1": 146, "symmetry": "Bu (⊥ b)", "relative_intensity": 0, "raman_active": false, "kinetic_energy": "O 84%", "motion": "turns PO₄ groups"}, {"frequency_cm-1": 150, "symmetry": "Bu (⊥ b)", "relative_intensity": 3, "raman_active": false, "kinetic_energy": "O 84%", "motion": "turns PO₄ groups"}, {"frequency_cm-1": 152, "symmetry": "Au (∥ b)", "relative_intensity": 0, "raman_active": false, "kinetic_energy": "O 87%", "motion": "turns PO₄ groups"}, {"frequency_cm-1": 171, "symmetry": "Bg", "relative_intensity": null, "raman_active": true, "kinetic_energy": "O 72%"}, {"frequency_cm-1": 181, "symmetry": "Bg", "relative_intensity": null, "raman_active": true, "kinetic_energy": "O 63%, P 30%", "motion": "shifts PO₄ groups"}, {"frequency_cm-1": 184, "symmetry": "Au (∥ b)", "relative_intensity": 0, "raman_active": false, "kinetic_energy": "O 85%", "motion": "turns PO₄ groups"}, {"frequency_cm-1": 202, "symmetry": "Ag", "relative_intensity": null, "raman_active": true, "kinetic_energy": "O 79%, P 16%"}, {"frequency_cm-1": 221, "symmetry": "Au (∥ b)", "relative_intensity": 2, "raman_active": false, "kinetic_energy": "O 65%, P 30%", "motion": "shifts PO₄ groups"}, {"frequency_cm-1": 265, "symmetry": "Bg", "relative_intensity": null, "raman_active": true, "kinetic_energy": "O 67%, P 31%", "motion": "shifts PO₄ groups"}, {"frequency_cm-1": 336, "symmetry": "Au (∥ b)", "relative_intensity": 1, "raman_active": false, "kinetic_energy": "O 58%, Mg 42%"}, {"frequency_cm-1": 342, "symmetry": "Bg", "relative_intensity": null, "raman_active": true, "kinetic_energy": "Mg 76%, O 24%"}, {"frequency_cm-1": 348, "symmetry": "Ag", "relative_intensity": null, "raman_active": true, "kinetic_energy": "Mg 68%, O 32%"}, {"frequency_cm-1": 350, "symmetry": "Bg", "relative_intensity": null, "raman_active": true, "kinetic_energy": "O 61%, Mg 39%"}, {"frequency_cm-1": 350, "symmetry": "Bu (⊥ b)", "relative_intensity": 19, "raman_active": false, "kinetic_energy": "O 53%, Mg 46%"}, {"frequency_cm-1": 360, "symmetry": "Ag", "relative_intensity": null, "raman_active": true, "kinetic_energy": "O 55%, Mg 44%"}, {"frequency_cm-1": 361, "symmetry": "Au (∥ b)", "relative_intensity": 9, "raman_active": false, "kinetic_energy": "Mg 52%, O 47%"}, {"frequency_cm-1": 376, "symmetry": "Bu (⊥ b)", "relative_intensity": 1, "raman_active": false, "kinetic_energy": "O 76%, Mg 23%", "motion": "bends PO₄ groups"}, {"frequency_cm-1": 384, "symmetry": "Bg", "relative_intensity": null, "raman_active": true, "kinetic_energy": "Mg 67%, O 31%"}, {"frequency_cm-1": 387, "symmetry": "Ag", "relative_intensity": null, "raman_active": true, "kinetic_energy": "O 72%, Mg 28%", "motion": "bends PO₄ groups"}, {"frequency_cm-1": 387, "symmetry": "Au (∥ b)", "relative_intensity": 0, "raman_active": false, "kinetic_energy": "O 68%, Mg 30%", "motion": "bends PO₄ groups"}, {"frequency_cm-1": 391, "symmetry": "Bu (⊥ b)", "relative_intensity": 26, "raman_active": false, "kinetic_energy": "Mg 62%, O 37%"}, {"frequency_cm-1": 417, "symmetry": "Bg", "relative_intensity": null, "raman_active": true, "kinetic_energy": "O 84%", "motion": "bends PO₄ groups"}, {"frequency_cm-1": 427, "symmetry": "Ag", "relative_intensity": null, "raman_active": true, "kinetic_energy": "O 64%, Mg 31%"}, {"frequency_cm-1": 445, "symmetry": "Au (∥ b)", "relative_intensity": 17, "raman_active": false, "kinetic_energy": "Mg 63%, O 30%", "motion": "stretches Mg–O"}, {"frequency_cm-1": 454, "symmetry": "Bu (⊥ b)", "relative_intensity": 14, "raman_active": false, "kinetic_energy": "O 52%, Mg 43%"}, {"frequency_cm-1": 456, "symmetry": "Au (∥ b)", "relative_intensity": 0, "raman_active": false, "kinetic_energy": "O 78%, Mg 18%", "motion": "bends PO₄ groups"}, {"frequency_cm-1": 462, "symmetry": "Bu (⊥ b)", "relative_intensity": 16, "raman_active": false, "kinetic_energy": "O 73%, Mg 24%", "motion": "bends PO₄ groups"}, {"frequency_cm-1": 470, "symmetry": "Bg", "relative_intensity": null, "raman_active": true, "kinetic_energy": "O 81%, Mg 16%", "motion": "bends PO₄ groups"}, {"frequency_cm-1": 471, "symmetry": "Ag", "relative_intensity": null, "raman_active": true, "kinetic_energy": "O 80%, Mg 18%", "motion": "bends PO₄ groups"}, {"frequency_cm-1": 581, "symmetry": "Bu (⊥ b)", "relative_intensity": 4, "raman_active": false, "kinetic_energy": "O 53%, P 29%, Mg 18%", "motion": "bends PO₄ groups"}, {"frequency_cm-1": 584, "symmetry": "Ag", "relative_intensity": null, "raman_active": true, "kinetic_energy": "O 54%, P 29%, Mg 17%", "motion": "bends PO₄ groups"}, {"frequency_cm-1": 584, "symmetry": "Bg", "relative_intensity": null, "raman_active": true, "kinetic_energy": "O 63%, P 30%", "motion": "bends PO₄ groups"}, {"frequency_cm-1": 586, "symmetry": "Au (∥ b)", "relative_intensity": 2, "raman_active": false, "kinetic_energy": "O 55%, P 29%, Mg 16%", "motion": "bends PO₄ groups"}, {"frequency_cm-1": 588, "symmetry": "Bg", "relative_intensity": null, "raman_active": true, "kinetic_energy": "O 54%, P 27%, Mg 18%", "motion": "bends PO₄ groups"}, {"frequency_cm-1": 592, "symmetry": "Bu (⊥ b)", "relative_intensity": 4, "raman_active": false, "kinetic_energy": "O 53%, P 36%", "motion": "bends PO₄ groups"}, {"frequency_cm-1": 597, "symmetry": "Au (∥ b)", "relative_intensity": 4, "raman_active": false, "kinetic_energy": "O 68%, P 26%", "motion": "bends PO₄ groups"}, {"frequency_cm-1": 601, "symmetry": "Ag", "relative_intensity": null, "raman_active": true, "kinetic_energy": "O 52%, P 33%, Mg 16%", "motion": "bends PO₄ groups"}, {"frequency_cm-1": 614, "symmetry": "Bu (⊥ b)", "relative_intensity": 2, "raman_active": false, "kinetic_energy": "O 62%, P 31%", "motion": "bends PO₄ groups"}, {"frequency_cm-1": 622, "symmetry": "Au (∥ b)", "relative_intensity": 8, "raman_active": false, "kinetic_energy": "O 56%, P 32%", "motion": "bends PO₄ groups"}, {"frequency_cm-1": 651, "symmetry": "Ag", "relative_intensity": null, "raman_active": true, "kinetic_energy": "O 57%, P 26%, Mg 17%", "motion": "bends PO₄ groups"}, {"frequency_cm-1": 669, "symmetry": "Bg", "relative_intensity": null, "raman_active": true, "kinetic_energy": "O 61%, P 22%, Mg 18%", "motion": "bends PO₄ groups"}, {"frequency_cm-1": 1006, "symmetry": "Ag", "relative_intensity": null, "raman_active": true, "kinetic_energy": "O 93%", "motion": "stretches P–O"}, {"frequency_cm-1": 1011, "symmetry": "Bu (⊥ b)", "relative_intensity": 14, "raman_active": false, "kinetic_energy": "O 90%", "motion": "stretches P–O"}, {"frequency_cm-1": 1016, "symmetry": "Bg", "relative_intensity": null, "raman_active": true, "kinetic_energy": "O 93%", "motion": "stretches P–O"}, {"frequency_cm-1": 1017, "symmetry": "Au (∥ b)", "relative_intensity": 4, "raman_active": false, "kinetic_energy": "O 91%", "motion": "stretches P–O"}, {"frequency_cm-1": 1032, "symmetry": "Bu (⊥ b)", "relative_intensity": 100, "raman_active": false, "kinetic_energy": "O 59%, P 41%", "motion": "stretches P–O antisymmetrically"}, {"frequency_cm-1": 1034, "symmetry": "Ag", "relative_intensity": null, "raman_active": true, "kinetic_energy": "O 59%, P 41%", "motion": "stretches P–O antisymmetrically"}, {"frequency_cm-1": 1036, "symmetry": "Bg", "relative_intensity": null, "raman_active": true, "kinetic_energy": "O 59%, P 41%", "motion": "stretches P–O antisymmetrically"}, {"frequency_cm-1": 1038, "symmetry": "Au (∥ b)", "relative_intensity": 0, "raman_active": false, "kinetic_energy": "O 61%, P 39%", "motion": "stretches P–O antisymmetrically"}, {"frequency_cm-1": 1067, "symmetry": "Bu (⊥ b)", "relative_intensity": 88, "raman_active": false, "kinetic_energy": "O 68%, P 31%", "motion": "stretches P–O antisymmetrically"}, {"frequency_cm-1": 1068, "symmetry": "Ag", "relative_intensity": null, "raman_active": true, "kinetic_energy": "O 67%, P 33%", "motion": "stretches P–O antisymmetrically"}, {"frequency_cm-1": 1081, "symmetry": "Au (∥ b)", "relative_intensity": 77, "raman_active": false, "kinetic_energy": "O 65%, P 35%", "motion": "stretches P–O antisymmetrically"}, {"frequency_cm-1": 1099, "symmetry": "Ag", "relative_intensity": null, "raman_active": true, "kinetic_energy": "O 65%, P 35%", "motion": "stretches P–O antisymmetrically"}, {"frequency_cm-1": 1099, "symmetry": "Bg", "relative_intensity": null, "raman_active": true, "kinetic_energy": "O 65%, P 35%", "motion": "stretches P–O antisymmetrically"}, {"frequency_cm-1": 1137, "symmetry": "Bu (⊥ b)", "relative_intensity": 2, "raman_active": false, "kinetic_energy": "O 66%, P 34%", "motion": "stretches P–O antisymmetrically"}, {"frequency_cm-1": 1141, "symmetry": "Au (∥ b)", "relative_intensity": 21, "raman_active": false, "kinetic_energy": "O 65%, P 35%", "motion": "stretches P–O antisymmetrically"}, {"frequency_cm-1": 1146, "symmetry": "Bg", "relative_intensity": null, "raman_active": true, "kinetic_energy": "O 63%, P 37%", "motion": "stretches P–O antisymmetrically"}]}, "structure": {"cell": {"a": 5.52, "b": 9.015, "c": 11.031, "beta": 119.34}, "sites": [["Cs", "4e", 0.0448, 0.0027, 0.2922], ["Mg", "4e", 0.3381, 0.6799, 0.5815], ["P", "4e", 0.3272, 0.2011, 0.0852], ["O", "4e", 0.0314, 0.2424, 0.4846], ["O", "4e", 0.3328, 0.0314, 0.0857], ["O", "4e", 0.4132, 0.2423, 0.732], ["O", "4e", 0.4716, 0.7385, 0.9625]], "relaxed_in": "r²SCAN", "starting_structure": "a measured one from the Crystallography Open Database"}, "ground_state": {"method": "r²SCAN", "program": "dft", "energy_above_hull_meV_per_atom": 0, "magnetic_order": "none"}, "notes_on_the_results": {"notes": ["The second strongest line, at 1067 cm⁻¹, is 88% as strong as the strongest, so a small error could make them change places.", "The Born charges, as means over directions and each element's atoms, are 1.32 for Cs, 2.04 for Mg, 3.25 for P and −1.65 for O. A line's dipole needn't follow from the mean Born charges, since their principal values run from −2.61 to −1.13 for O."]}, "run_times": {"this_property": ["r²SCAN DFPT Γ-point phonons, permittivity and Born charges with their ground state (28 atoms, 24 k-points, further k-points of its own for the field's response): 74 s on 16 vCPUs (AMD EPYC)."]}}